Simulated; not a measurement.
{"formula": "BaCaZnS3", "space_group": "Cmcm", "property": "phonon spectrum", "method": {"name": "harmonic phonons by finite displacements in r²SCAN", "program": "Our DFT code for the forces and phonopy 4.13 for the interpolation, with our own scripts for the force constants and sums", "known_error": "In our tests of r²SCAN, 11 of 136 crystals with a measured structure had an imaginary mode, and in 7 crystals whose lowest mode was at 20i to 73i cm⁻¹, VASP's lay within 9 cm⁻¹ of it."}, "notes": ["The force constants are from frozen waves at 6 distinct wavevectors, on a superlattice that is at least 8 Å across.", "The LO–TO splitting is from Born charges and ε∞ found by perturbation theory in our DFT code with r²SCAN.", "The optical frequencies at Γ are without the shift of the longitudinal modes.", "The zone's boundary is listed only where a wave doubles the cell.", "The dispersion's lines are in the reciprocal axes of the conventional cell, and run from Γ up to the wave that doubles the primitive cell. A point with * is interpolated, which is least sure for the lowest branches, and can make a real mode imaginary. At ζ = 0 the longitudinal modes have their shift for that direction. On a superlattice under 10 Å across, a low mode with * can be off by half or more, as one was in our test of HfVGe.", "A negative frequency is an imaginary one.", "Wavevectors q are in the reciprocal axes of the conventional cell. After ≡ comes the shortest equivalent one.", "The remaining notes are on the crystal's structure and ground state.", "The gap in r²SCAN is typically 20 to 30% too narrow, by our tests."], "caution": "Some of these results are doubtful; see the notes after them.", "structure": {"cell": {"a": 4.081, "b": 13.657, "c": 10.604}, "sites": [["Ba", "4c", 0, 0.2538, 0.25], ["Ca", "4a", 0, 0, 0], ["Zn", "4c", 0, 0.5349, 0.25], ["S", "4c", 0, 0.935, 0.25], ["S", "8f", 0, 0.3671, 0.5731]], "relaxed_in": "r²SCAN", "starting_structure": "a calculated one from the Open Quantum Materials Database"}, "values": {"has_imaginary_modes": true, "most_imaginary_frequency_cm-1": -27, "most_imaginary_at": "q = (1, 0, 0) ≡ (0, 1, 0)", "highest_frequency_cm-1": 337, "optical_frequencies_at_gamma_cm-1": [51, 54, 61, 62, 94, 102, 109, 110, 122, 124, 127, 127, 137, 169, 179, 180, 202, 203, 207, 210, 216, 218, 223, 231, 249, 257, 266, 266, 268, 301, 305, 312, 322], "highest_longitudinal_frequency_at_gamma_cm-1": 337, "frequencies_at_zone_boundary_cm-1": {"q = (1, 0, 0) ≡ (0, 1, 0)": [-27, 50, 52, 60, 68, 76, 82, 96, 98, 98, 102, 108, 111, 128, 130, 137, 170, 177, 180, 201, 204, 208, 210, 216, 219, 223, 246, 254, 259, 264, 270, 291, 293, 302, 318, 334], "q = (0, 0, 1/2)": [18, 18, 42, 42, 57, 57, 91, 91, 95, 95, 121, 121, 125, 125, 131, 131, 179, 179, 182, 182, 205, 205, 215, 215, 221, 221, 247, 247, 256, 256, 288, 288, 307, 307, 331, 331], "q = (1, 0, 1/2) ≡ (0, 1, 1/2)": [37, 37, 66, 66, 82, 82, 85, 85, 90, 90, 99, 99, 122, 122, 132, 132, 179, 179, 185, 185, 206, 206, 217, 217, 220, 220, 241, 241, 264, 264, 284, 284, 303, 303, 325, 325], "q = (1/2, 1/2, 0)": [42, 42, 76, 78, 94, 95, 101, 113, 117, 119, 122, 128, 138, 139, 153, 177, 178, 189, 197, 201, 202, 217, 219, 222, 236, 241, 244, 251, 255, 259, 267, 274, 292, 294, 302, 303], "q = (1/2, 1/2, 1/2)": [44, 44, 76, 76, 97, 97, 103, 103, 120, 120, 128, 128, 133, 133, 181, 181, 184, 184, 187, 187, 211, 211, 220, 220, 234, 234, 248, 248, 253, 253, 275, 275, 296, 296, 301, 301]}, "dispersion_cm-1": {"(ζ, 0, 0)": {"ζ = 0": [0, 0, 0, 51, 54, 61, 62, 96, 102, 109, 110, 122, 124, 127, 133, 137, 169, 179, 180, 202, 207, 210, 216, 218, 221, 231, 249, 257, 266, 266, 268, 301, 305, 306, 312, 322], "ζ = 1/2*": [41, 43, 76, 78, 94, 97, 99, 113, 115, 119, 122, 130, 138, 139, 153, 177, 178, 189, 197, 201, 203, 217, 220, 222, 236, 241, 244, 248, 255, 260, 268, 274, 292, 294, 301, 303], "ζ = 1": [-27, 50, 52, 60, 68, 76, 82, 96, 98, 98, 102, 108, 111, 128, 130, 137, 170, 177, 180, 201, 204, 208, 210, 216, 219, 223, 246, 254, 259, 264, 270, 291, 293, 302, 318, 334]}, "(0, ζ, 0)": {"ζ = 0": [0, 0, 0, 51, 54, 61, 62, 94, 102, 109, 110, 122, 127, 127, 133, 156, 169, 179, 180, 202, 203, 207, 210, 216, 218, 223, 231, 249, 265, 266, 268, 301, 304, 305, 312, 335], "ζ = 1/2*": [-15, 36, 50, 52, 54, 64, 69, 88, 99, 105, 110, 116, 126, 128, 130, 144, 170, 178, 180, 202, 204, 208, 210, 216, 219, 223, 238, 249, 265, 265, 269, 295, 298, 304, 316, 334], "ζ = 1": [-27, 50, 52, 60, 68, 76, 82, 96, 98, 98, 102, 108, 111, 128, 130, 137, 170, 177, 180, 201, 204, 208, 210, 216, 219, 223, 246, 254, 259, 264, 270, 291, 293, 302, 318, 334]}, "(0, 0, ζ)": {"ζ = 0": [0, 0, 0, 54, 61, 61, 62, 94, 102, 109, 110, 124, 125, 127, 127, 137, 170, 179, 180, 202, 203, 207, 210, 216, 223, 231, 234, 249, 257, 266, 266, 299, 305, 312, 322, 337], "ζ = 5/24*": [-6, 19, 23, 53, 56, 58, 71, 94, 99, 106, 113, 124, 126, 126, 127, 135, 172, 179, 180, 198, 203, 207, 209, 217, 223, 225, 239, 251, 255, 261, 275, 297, 306, 310, 325, 336], "ζ = 1/4*": [-5, 22, 26, 53, 56, 56, 74, 94, 98, 105, 114, 124, 125, 126, 127, 135, 173, 179, 180, 196, 204, 208, 208, 218, 223, 224, 240, 252, 254, 260, 277, 296, 306, 310, 326, 336], "ζ = 1/2": [18, 18, 42, 42, 57, 57, 91, 91, 95, 95, 121, 121, 125, 125, 131, 131, 179, 179, 182, 182, 205, 205, 215, 215, 221, 221, 247, 247, 256, 256, 288, 288, 307, 307, 331, 331]}}, "density_of_states": {"bin_width_cm-1": 20, "percent_of_modes": [0, 2, 5, 6, 8, 7, 12, 2, 5, 8, 10, 8, 8, 6, 6, 6, 1], "percent_imaginary": 0.1}, "mean_frequency_cm-1": null, "zero_point_energy_meV_per_atom": null, "vibrational_entropy_J_per_K_mol_atoms": null, "isochoric_heat_capacity_J_per_K_mol_atoms": null}, "ground_state": {"method": "r²SCAN", "program": "our DFT code", "energy_above_hull_meV_per_atom": 23, "magnetic_order": "none"}, "notes_on_the_results": {"notes": ["There are imaginary modes at 1 of the 6 wavevectors that were calculated. The lowest calculated mode is 27i cm⁻¹ at the zone-boundary point q = (1, 0, 0) ≡ (0, 1, 0). It has 54% of its kinetic energy on Ba, 25% on S and 11% on Zn, and moves the atoms mostly along c. So the crystal would distort at 0 K, unless zero-point motion prevents it. Heat can make such a structure stable, which harmonic phonons can't show.", "The sums over the modes don't count as values, since they need every mode to be real. With every imaginary mode, which is 0.1% of all, taken as a real one of the same size, the sums over the zone give a mean frequency of 179 cm⁻¹, a zero-point energy of 33.2 meV per atom, and at 298 K an entropy of 33.0 and a heat capacity of 23.2 J/(K·mol of atoms)."]}, "run_times": {"this_property": ["Our DFT code, r²SCAN single point, 15 runs (12 atoms, 64 k-points): 17 to 29 s each on 4 vCPUs (AMD EPYC), summing to 5.0 min.", "Our DFT code, r²SCAN single point, 41 runs (24 atoms, 32 k-points): 11 to 16 s each on 16 vCPUs (AMD EPYC), summing to 9.3 min.", "Our DFT code, r²SCAN DFPT permittivity and Born charges with their ground state (12 atoms, 81 k-points, further k-points of its own for the field's response): 18 s on 16 vCPUs (AMD EPYC).", "phonopy, phonon spectrum and thermal properties from given force constants (12 atoms): 3 s on 4 vCPUs (AMD EPYC).", "phonopy, phonon density of states from given force constants (12 atoms): 2 s on 4 vCPUs (AMD EPYC).", "phonopy, phonon dispersion from given force constants (12 atoms): 1 s on 4 vCPUs (AMD EPYC).", "Together these used 2.9 vCPU-hours."]}}